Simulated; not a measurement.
{"formula": "K2MnF6", "space_group": "P6_3mc", "property": "relaxed structure and formation energy", "method": {"name": "r²SCAN+U (U = 1.7 eV on Mn)", "program": "dft", "known_error": "On oxides and halides with a U in our tests, it missed measured formation enthalpies by 0.03 eV per atom and volumes by 1% on average. Its competing phases and elements may have used one too. Put on one zero, their energies agreed within 0.13 meV per atom in nine of ten, but about one magnetic run in fifty ended in another state."}, "notes": ["A learned potential took the relaxation's first steps, and DFT finished it. No distortion of lower symmetry was looked for, except any that an order of spins or orbitals brings, so the crystal may be unstable against one.", "The hull is built from a list of measured and predicted phases of these elements, in the same method. Most of those were relaxed by a learned potential and then loosely by DFT, which in a few left the potential's cell as it was.", "The energies of the metals with a U, and of O₂, F₂ and Cl₂, each have a shift that is fitted to measured formation enthalpies.", "In our tests on fluorides of Cr and Co, the method favoured the metal's higher valence by about 0.2 eV per metal atom, which bears on the energy above the hull.", "A label such as K1 counts that element's sites, in the structure's order.", "The formation energy is relative to bcc K, Mn's fitted energy and F₂'s fitted energy.", "In our tests on five chlorides and bromides, the gap in r²SCAN with a U was up to 1.5 eV too narrow. We have tested no fluoride, whose gap may be several eV too narrow.", "r²SCAN+U can choose the wrong magnetic order, or give one to a crystal that really has none."], "caution": "Some of these results are doubtful; see the notes after them.", "values": {"formation_energy_eV_per_atom": -2.936, "energy_above_hull_meV_per_atom": 0, "band_gap_eV": 4.08, "gap_is_direct": true, "least_direct_gap_eV": 4.08, "density_g_per_cm3": 3.18, "volume_Å3_per_atom": 14.33, "magnetic_order": "ferromagnetic", "kind_of_order_is_decided_in_this_method": false, "net_moment_μB_per_formula_unit": 3.0, "dimensions_of_bonding": 3, "is_polar": true, "nearest_neighbours_Å": {"Mn–F": 1.81, "K–F": 2.81}, "neighbours": {"K1": "12 F (3 at 2.81, 6 at 2.87 and 3 at 3.01 Å) [KF₁₂ cuboctahedron]", "K2": "12 F (3 at 2.81, 6 at 2.84 and 3 at 2.88 Å) [KF₁₂ anticuboctahedron]", "Mn": "6 F at 1.81 Å [MnF₆ octahedron]", "F1": "1 Mn at 1.81 Å and 4 K (1 at 2.81, 2 at 2.84 and 1 at 3.01 Å)", "F2": "1 Mn at 1.81 Å and 4 K (1 at 2.81, 2 at 2.87 and 1 at 2.88 Å)"}, "shortest_distances_of_other_pairs_Å": {"K–Mn": 3.45, "K–K": 3.89}, "lowest_mixture_of_other_formulas": [{"formula": "K3MnF7", "space_group": "P4/mbm", "share_of_atoms": 0.611, "formation_energy_eV_per_atom": -2.928, "structure_is_by_analogy": true}, {"formula": "KMnF5", "space_group": "P2_12_12_1", "share_of_atoms": 0.389, "formation_energy_eV_per_atom": -2.789, "structure_is_by_analogy": true}], "energy_above_that_mixture_meV_per_atom": -62}, "measured": ["Measured: density 2.93 g/cm³ (hexagonal, pycnometry)."], "structure": {"cell": {"a": 5.679, "c": 9.236}, "sites": [["K", "2a", 0, 0, 0], ["K", "2b", "1/3", "2/3", 0.2271], ["Mn", "2b", "1/3", "2/3", 0.8443], ["F", "6c", 0.1794, 0.8206, 0.7362], ["F", "6c", 0.4825, 0.5175, 0.9592]], "relaxed_in": "r²SCAN+U (U = 1.7 eV on Mn)", "before_relaxation": {"source": "a calculated one from the Materials Project", "space_group": "P6_3mc", "cell": {"a": 5.661, "c": 9.205}, "sites": [["K", "2a", 0, 0, 0], ["K", "2b", "1/3", "2/3", 0.2281], ["Mn", "2b", "1/3", "2/3", 0.8452], ["F", "6c", 0.1787, 0.8213, 0.7366], ["F", "6c", 0.4833, 0.5167, 0.9607]]}}, "notes_on_the_results": {"notes": ["Another state ties with parallel spins, which are shown by convention.", "The lowest orders that were compared lie within 1 meV per magnetic atom of each other, so in this method the crystal would order only below about 10 K, if at all, unless other pairs of spins couple more strongly.", "Another structure of this formula, one built by analogy with a form of K₂TcF₆, in space group P-3m1, lies 1 meV per atom below the crystal, which counts as a tie, and its volume is about 3% smaller.", "The relaxed crystal is itself among the listed phases, one from the Materials Project, and the Materials Project or the COD lists a sample in its space group.", "The magnetic order is undecided, since the lowest states are too close to rank with confidence.", "The gap depends on the order: in r²SCAN+U and on the same k-points, another state, with opposed spins and no net moment, has a gap that is 0.07 eV wider.", "Occupations of the d shells' natural orbitals, out of 1 for each spin, with U = 1.7 eV on Mn: Mn, majority 0.99 × 3, 0.41 × 2 and minority 0.30 × 2, 0.13 × 3.", "The band gap is direct, at M. Both edges of the gap belong to the majority spin."]}, "run_times": {"relaxation_and_ground_state": ["r²SCAN+U single point, 8 runs (spin-polarised): from 11 s (18 atoms, 48 k-points) to 2.4 min (36 atoms, 96 k-points) on 4 vCPUs, summing to 5.6 min.", "r²SCAN+U single point, 3 runs (36 atoms, spin-polarised, light settings): from 7 s to 9 s (both of those: 24 k-points) on 16 vCPUs (AMD EPYC), summing to 24 s.", "r²SCAN+U relaxation (18 atoms, 48 k-points, spin-polarised, 6 steps): 8 s on 16 vCPUs (AMD EPYC).", "r²SCAN+U single point (18 atoms, 48 k-points, light settings): 12 s on 4 vCPUs (AMD EPYC).", "r²SCAN+U single point with band energies, 2 runs (18 atoms, 192 k-points, spin-polarised): 55 s (bands at 49 k-points) and 95 s (bands at 5 k-points) on 4 vCPUs (AMD EPYC).", "Together these used 42 vCPU-minutes."]}}